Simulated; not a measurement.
{"title": "The residual resistivity of Rh (fcc) with As on sites of Rh, 12.0 for each 100 of all its sites", "composition, at.%": {"Rh": 88.0, "As": 12.0}, "the perfect crystal": "Rh (fcc), Fm-3m (225)", "series": ["The residual resistivity of Rh (fcc) with As on sites of Rh", "The residual resistivity of Rh (fcc) with defects, about 12 for each 100 of all the crystal's sites", "The residual resistivity of metals with As on sites of the host, about 12 for each 100 of all the crystal's sites"], "method": "The Kubo–Greenwood formula, summed by our own script on the levels and velocities of plane-wave PAW DFT in VASP 6.6.1, in r²SCAN, PBEsol and LDA, all on structures that PBEsol relaxed at 400 eV on 2×2×2 k-points. Each method has one self-consistent run on each cell, on 8 other inequivalent k-points, at 400 eV, with a Gaussian smearing of 0.1 eV and the PBE PAW datasets As and Rh. The runs have no spin, and no moments were tried. A periodic cell conducts perfectly by itself, so each one's conductivity, as a mean over directions, was summed with an added scattering rate η of 0.1 to 0.5 eV (a Lorentzian's half width), and fitted to 1/(ρ + aη) + cη. The result is the cells' mean ρ, and the extrapolation is our own. The atoms are at rest, so it leaves out phonons, as well as grain boundaries, surfaces, spin–orbit coupling and localisation beyond the cell.", "structures found by": "Three supercells of different shapes each had 208 Rh sites. In each, 25 random Rh atoms were replaced by As. Each cell was shaken and relaxed on the learned potential PET-MAD, and PBEsol then relaxed its atoms and its cell. The disorder is frozen in, and wasn't annealed. We didn't calculate whether the crystal would hold so much, or would hold it in this form, so a real film may instead have other defects, clusters or a second phase.", "our tests": "We compared about 680 of our results with about 3 defects for each 100 sites, in PBEsol, with the dilute limit by another method and program, which they needn't match exactly. In hosts with ample carriers, about 530 defects with no spin gave a median of 0.99 times that limit, with four fifths between 0.78 and 1.22 times, and all between 0.3 and 2.5. Another 70 weak scatterers, whose limit is under 5 µΩ·cm, gave 0.8 to 2.3 times, and 34 that were run with spin 0.2 to 1.9. In semimetals and other hosts with few carriers, 46 gave 0.1 to 3.3 times. That leaves out the cases that we call unresolved and ten whose guests lay in another place, and no larger amount was compared. The functionals share these errors, so their spread is no bound on them.", "lab check": "This method narrowly passed its lab check on crystals. r²SCAN (or PBEsol, for three with moments) was off by a factor of 1.32 on average, where our limit for passing is 1.35, against the measured residual resistivities of 21 crystals with 2 to 26% of vacancies or solutes. It gave 0.6 to 1.3 times the measured value, but 3.5 times for one nitride whose perfect crystal is unstable. It put in the right order all ten pairs that differ only in amount, and whose measured values differ by over 20%. None had interstitials or exchanged atoms, and none was of NiAl, TiN, Ru, Mo, Rh or Ir.", "results": {"r²SCAN": {"the residual resistivity, in µΩ·cm": 47.9, "the same from each cell alone, µΩ·cm": [47.9, 47.5, 48.4], "the same from η of 0.2 to 0.6 eV, µΩ·cm": 47.9, "the same for the perfect crystal, which should give zero, µΩ·cm": 0.3, "states at the Fermi level, per eV and atom": 1.1, "the perfect crystal's states there": 1.1}, "PBEsol": {"the residual resistivity, in µΩ·cm": 46.8, "the same from each cell alone, µΩ·cm": [46.7, 46.5, 47.0], "the same from η of 0.2 to 0.6 eV, µΩ·cm": 46.8, "the same for the perfect crystal, which should give zero, µΩ·cm": 0.3, "states at the Fermi level, per eV and atom": 1.2, "the perfect crystal's states there": 1.2}, "LDA": {"the residual resistivity, in µΩ·cm": 46.4, "the same from each cell alone, µΩ·cm": [46.4, 46.2, 46.7], "the same from η of 0.2 to 0.6 eV, µΩ·cm": 46.4, "the same for the perfect crystal, which should give zero, µΩ·cm": 0.3, "states at the Fermi level, per eV and atom": 1.2, "the perfect crystal's states there": 1.2}}, "the methods' range, as % of their mean": 3, "the resistivity over the number of defects for each 100 of all the sites, µΩ·cm": {"r²SCAN": 4.0, "PBEsol": 3.9, "LDA": 3.9}, "each element's rough share of the states at the Fermi level within the atoms' spheres, in r²SCAN, %": {"Rh": 98, "As": 2}, "the relaxed cells, in PBEsol": {"density, g/cm³": 12.1, "the perfect crystal's density, g/cm³": 12.7, "swelling over the perfect crystal with as many sites, % by volume (unsure by 0.5 points or more)": 1.5, "the largest principal strain of any cell against the perfect crystal, at equal volumes, % (unsure by up to 2 points)": 0.5, "rms move of the atoms from their sites, Å": 0.12, "shortest and typical distance from an atom of the first element to the nearest of the second, Å": {"As–As": [2.81, 3.1], "As–Rh": [2.43, 2.51], "Rh–Rh": [2.56, 2.64]}}, "the first cell": {"vectors, Å": [[3.798, -9.522, 9.46], [3.773, -7.636, -11.36], [13.246, 5.716, 0.021]], "atoms, Å": [["As", 15.09, -13.48, -2.13], ["As", 18.89, -9.58, -1.87], ["As", 15.2, -11.14, 0.02], ["As", 7.7, -5.88, -9.43], ["As", 5.65, -9.61, -7.89], ["As", 11.31, -3.96, -7.33], ["As", 5.7, -11.61, -5.5], ["As", 15.1, -5.68, -1.86], ["As", 9.33, -13.18, 0.05], ["As", 5.65, -7.71, -5.76], ["As", 7.6, -9.52, -1.89], ["As", 13.31, -9.55, 3.7], ["As", 5.64, -5.72, -3.76], ["As", 9.54, -4.07, -1.97], ["As", 17.06, -3.78, 5.73], ["As", 15.14, 1.84, -5.71], ["As", 5.53, -3.82, -1.67], ["As", 7.43, -1.72, -2.02], ["As", 9.6, 0.32, -1.87], ["As", 3.82, -7.57, -0.02], ["As", 9.58, -1.91, 0.29], ["As", 9.28, -7.78, 5.65], ["As", 11.26, -5.63, 5.58], ["As", 13.38, -3.57, 5.75], ["As", 11.32, 3.78, 0.01], ["Rh", 17.0, -3.84, -9.47], ["Rh", 16.98, -5.76, -7.57], ["Rh", 17.03, -7.64, -5.63], ["Rh", 15.04, -11.38, -3.72], ["Rh", 17.03, -9.55, -3.69], ["Rh", 18.94, -7.67, -3.68], ["Rh", 16.89, -11.64, -1.9], ["Rh", 11.37, -5.9, -9.47], ["Rh", 12.9, -3.74, -9.24], ["Rh", 15.05, -2.06, -9.51], ["Rh", 9.44, -9.55, -7.55], ["Rh", 11.34, -7.67, -7.57], ["Rh", 13.25, -5.76, -7.54], ["Rh", 15.13, -3.84, -7.53], ["Rh", 9.48, -11.46, -5.66], ["Rh", 11.34, -9.52, -5.69], ["Rh", 13.24, -7.63, -5.66], ["Rh", 15.15, -5.75, -5.67], ["Rh", 17.12, -3.84, -5.74], ["Rh", 9.51, -13.34, -3.73], ["Rh", 11.33, -11.39, -3.78], ["Rh", 13.22, -9.51, -3.79], ["Rh", 15.13, -7.63, -3.79], ["Rh", 17.04, -5.73, -3.77], ["Rh", 9.43, -15.28, -1.92], ["Rh", 11.33, -13.46, -1.6], ["Rh", 13.14, -11.35, -1.87], ["Rh", 15.12, -9.5, -1.87], ["Rh", 16.97, -7.55, -1.86], ["Rh", 17.13, -9.53, -0.05], ["Rh", 18.94, -7.59, 0.0], ["Rh", 5.66, -7.63, -9.52], ["Rh", 9.92, -3.64, -9.48], ["Rh", 7.47, -7.72, -7.5], ["Rh", 9.49, -5.72, -7.63], ["Rh", 13.31, -1.86, -7.5], ["Rh", 15.15, -0.01, -7.54], ["Rh", 7.58, -9.63, -5.67], ["Rh", 9.44, -7.65, -5.7], ["Rh", 11.35, -5.79, -5.64], ["Rh", 13.27, -3.84, -5.66], ["Rh", 15.17, -1.91, -5.65], ["Rh", 7.61, -11.47, -3.76], ["Rh", 9.43, -9.5, -3.78], ["Rh", 11.34, -7.64, -3.76], ["Rh", 13.26, -5.73, -3.77], ["Rh", 15.15, -3.83, -3.78], ["Rh", 7.62, -13.31, -1.85], ["Rh", 9.53, -11.42, -1.89], ["Rh", 11.31, -9.48, -1.89], ["Rh", 13.25, -7.64, -1.88], ["Rh", 17.01, -3.83, -1.88], ["Rh", 7.49, -15.31, -0.06], ["Rh", 11.39, -11.35, 0.03], ["Rh", 13.21, -9.48, 0.05], ["Rh", 15.11, -7.63, 0.04], ["Rh", 17.01, -5.71, 0.04], ["Rh", 13.2, -11.4, 1.94], ["Rh", 15.17, -9.53, 1.92], ["Rh", 17.06, -7.63, 1.87], ["Rh", 3.76, -7.63, -7.61], ["Rh", 5.71, -5.66, -7.75], ["Rh", 7.62, -3.81, -7.66], ["Rh", 7.57, -5.69, -5.8], ["Rh", 9.45, -3.83, -5.67], ["Rh", 11.36, -1.93, -5.65], ["Rh", 13.27, -0.02, -5.65], ["Rh", 5.69, -9.57, -3.76], ["Rh", 7.46, -7.55, -3.92], ["Rh", 9.42, -5.76, -3.82], ["Rh", 11.37, -3.82, -3.8], ["Rh", 13.24, -1.93, -3.76], ["Rh", 15.15, -0.04, -3.77], ["Rh", 5.66, -11.43, -1.87], ["Rh", 9.45, -7.63, -1.89], ["Rh", 11.39, -5.74, -1.89], ["Rh", 13.24, -3.82, -1.88], ["Rh", 15.13, -1.93, -1.88], ["Rh", 7.54, -11.37, -0.01], ["Rh", 9.46, -9.52, 0.04], ["Rh", 11.35, -7.6, 0.04], ["Rh", 13.26, -5.73, 0.02], ["Rh", 15.13, -3.77, 0.06], ["Rh", 7.54, -13.35, 1.9], ["Rh", 9.47, -11.43, 1.88], ["Rh", 11.35, -9.49, 1.95], ["Rh", 13.24, -7.6, 1.94], ["Rh", 15.14, -5.73, 1.91], ["Rh", 17.01, -3.8, 1.93], ["Rh", 15.19, -7.62, 3.8], ["Rh", 17.06, -5.76, 3.76], ["Rh", 3.95, -5.81, -5.67], ["Rh", 5.66, -3.8, -5.77], ["Rh", 7.54, -2.0, -5.67], ["Rh", 3.8, -7.68, -3.78], ["Rh", 7.39, -3.93, -3.81], ["Rh", 9.35, -2.14, -3.6], ["Rh", 11.37, -0.07, -3.78], ["Rh", 13.29, 1.89, -3.79], ["Rh", 5.69, -7.69, -1.86], ["Rh", 7.57, -5.79, -1.88], ["Rh", 11.2, -1.85, -1.77], ["Rh", 13.26, -0.02, -1.88], ["Rh", 5.62, -9.51, 0.05], ["Rh", 7.57, -7.62, 0.03], ["Rh", 9.48, -5.75, 0.04], ["Rh", 11.42, -3.83, 0.03], ["Rh", 13.25, -1.9, 0.01], ["Rh", 15.16, -0.06, -0.01], ["Rh", 5.69, -11.41, 1.88], ["Rh", 7.58, -9.52, 1.9], ["Rh", 9.46, -7.62, 1.94], ["Rh", 11.34, -5.71, 1.93], ["Rh", 13.26, -3.83, 1.94], ["Rh", 15.13, -1.88, 1.95], ["Rh", 7.54, -11.4, 3.76], ["Rh", 9.46, -9.51, 3.8], ["Rh", 11.29, -7.53, 3.87], ["Rh", 13.25, -5.68, 3.85], ["Rh", 15.15, -3.8, 3.81], ["Rh", 13.32, -7.7, 5.61], ["Rh", 15.27, -5.74, 5.65], ["Rh", 3.69, -3.8, -3.9], ["Rh", 5.66, -1.91, -3.82], ["Rh", 7.72, -0.1, -3.94], ["Rh", 3.84, -5.69, -1.99], ["Rh", 11.4, 1.97, -1.89], ["Rh", 13.29, 3.8, -1.85], ["Rh", 5.7, -5.74, 0.01], ["Rh", 7.71, -3.69, -0.2], ["Rh", 11.41, 0.06, 0.03], ["Rh", 13.28, 1.89, 0.03], ["Rh", 5.67, -7.62, 1.91], ["Rh", 7.56, -5.69, 1.88], ["Rh", 9.46, -3.8, 1.89], ["Rh", 11.42, -1.9, 1.93], ["Rh", 13.26, 0.02, 1.92], ["Rh", 5.65, -9.54, 3.77], ["Rh", 7.54, -7.6, 3.78], ["Rh", 9.43, -5.68, 3.77], ["Rh", 11.36, -3.8, 3.78], ["Rh", 13.27, -1.89, 3.84], ["Rh", 15.15, 0.02, 3.84], ["Rh", 5.65, -11.4, 5.7], ["Rh", 7.53, -9.56, 5.68], ["Rh", 15.21, -1.86, 5.74], ["Rh", 11.24, -7.53, 7.29], ["Rh", 13.15, -5.59, 7.2], ["Rh", 15.16, -3.85, 7.65], ["Rh", 1.9, -3.85, -1.9], ["Rh", 3.78, -1.95, -1.91], ["Rh", 5.65, 0.0, -1.91], ["Rh", 3.75, -3.84, 0.04], ["Rh", 5.71, -1.9, -0.01], ["Rh", 7.75, -0.07, -0.16], ["Rh", 9.43, 2.14, -0.01], ["Rh", 3.79, -5.71, 1.91], ["Rh", 5.7, -3.8, 1.87], ["Rh", 7.57, -1.91, 1.9], ["Rh", 9.5, 0.02, 1.91], ["Rh", 11.33, 1.95, 1.91], ["Rh", 3.81, -7.6, 3.8], ["Rh", 5.7, -5.71, 3.78], ["Rh", 7.56, -3.81, 3.77], ["Rh", 9.47, -1.9, 3.8], ["Rh", 11.37, -0.03, 3.81], ["Rh", 5.72, -7.62, 5.69], ["Rh", 7.58, -5.69, 5.69], ["Rh", 9.46, -3.81, 5.7], ["Rh", 11.35, -1.92, 5.7], ["Rh", 5.69, -9.53, 7.58], ["Rh", 7.57, -7.6, 7.62], ["Rh", 9.34, -5.64, 7.69], ["Rh", 1.91, -1.94, 0.0], ["Rh", 3.8, -0.02, -0.01], ["Rh", 5.72, 1.9, 0.01], ["Rh", 1.89, -3.87, 1.9], ["Rh", 3.81, -1.92, 1.88], ["Rh", 5.7, -0.04, 1.89], ["Rh", 3.81, -3.82, 3.79], ["Rh", 3.86, -5.71, 5.71], ["Rh", 3.81, -7.62, 7.6], ["Rh", 0.04, -0.04, 0.0]]}, "run_times": ["relaxations with the learned potential PET-MAD, and not DFT, 4 runs (208 atoms): 39 to 79 s each on 4 vCPUs (AMD EPYC, Intel Xeon).", "PBEsol relaxation, in VASP, 5 runs (208 atoms): 1,520 to 10,174 s each on 32 vCPUs (AMD EPYC, Intel Xeon).", "r²SCAN single point with optical matrix elements, in VASP, 6 runs (208 atoms): 2,583 to 4,391 s each on 32 vCPUs (AMD EPYC, Intel Xeon).", "PBEsol single point with optical matrix elements, in VASP, 6 runs (208 atoms): 1,540 to 4,832 s each on 32 vCPUs (AMD EPYC, Intel Xeon).", "LDA single point with optical matrix elements, in VASP, 6 runs (208 atoms): 1,987 to 3,843 s each on 32 vCPUs (AMD EPYC)."]}